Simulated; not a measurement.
{"fragment": "NH3", "formula": "H3N", "covered_by": "Cl*, 4 in the cell, or 4.0 a nm²", "face": "Rh(111)", "about": "Part of a network of reactions for the thermal atomic layer deposition of Rh on itself. The slab was cut from the crystal at rev-vdW-DF2's lattice (a = 3.811 Å), and is 6.6 Å thick, with its lowest 50% of atoms held. In rev-vdW-DF2's tests of this slab with Cl, CO and an adatom, a finer k-mesh than the energies' moved an energy of adsorption by up to 0.01 eV (0.6%), a wider cell (where the site was the same) by 0.04 eV (2.1%), and more held layers by 0.06 eV (3.0%), where the percentages are of those energies' mean size. The clean slab has no moment in rev-vdW-DF2, but r²SCAN+rVV10 has a magnetic state that is 3 meV an atom lower, which isn't used.", "method": "Plane-wave PAW DFT in our DFT code. rev-vdW-DF2 made the structures and vibrations, from starts that learned potentials proposed, and r²SCAN+rVV10, optB88-vdW and RPBE are single points on those structures. optB88-vdW is close kin to rev-vdW-DF2, so their agreement shows little. RPBE has no dispersion, so it binds large fragments too weakly, to the slab and to each other. A star marks what is adsorbed. Energies are electronic, with no zero-point energy unless they say so. PET-MAD ran with D3 dispersion. The slab is Rh64, with its lowest 32 atoms held, in a cell of 1.01 nm² by 22.5 Å, with a dipole correction. Its k-mesh is 2×2 shifted for structures and 3×3 shifted for energies, which are extrapolated from a Gaussian smearing of 0.2 eV. Each energy had a search for lower electronic states. rev-vdW-DF2's also tested for a magnet, and the other methods have spin only where it found one. In a bond or a structure the slab's atoms are marked (s) and the layer's (l), and z is from the slab's highest atom under the layer alone. Atoms count as bonded within 1.22 times the sum of their covalent radii plus 0.1 Å, and hollows of different stacking aren't told apart. Wavenumbers are with the slab held still, so by the reduced mass the stretch of a bond to one of its atoms is too low, by up to about half where that atom is much the lighter. The layer is held still too, so the stretch of a heavy atom's bond to one of its light atoms can be several times too low. The layer's copies are spectators, and whatever the equation names is added to them. Every structure has that same count, which stay whole on the slab but are arranged anew, and its energy is taken against the layer alone, as its own search arranged it, which needn't be the lowest way. What is added can squeeze the spectators into the rest of a small cell, which can cost more than on a wide face at this coverage. Only a metal atom that is added, bare or in a complex, may bond to spectators, and not if one of its ligands is their like. Any other bond to one counts as another species, and so as another step. Whether such a layer would form, or last at a process's temperature, isn't tested here.", "the_layer_alone_in_rev-vdW-DF2": {"copies_by_their_bonds": {"Cl to 3 Rh": 4}}, "known_errors": ["Against 9 binding energies of H, O and small molecules on Ru, Rh and Ir, derived from measurements, the mean absolute error was 0.33 eV (29% of the mean size) in rev-vdW-DF2, 0.49 (43%) in r²SCAN+rVV10, 0.33 (29%) in optB88-vdW and 0.29 (25%) in RPBE. In rev-vdW-DF2, all of them were too strong. RPBE's error is mostly that of NH₃ and two alkanes, which it binds too weakly or not at all. In rev-vdW-DF2, 7 differences between them of over 0.2 eV (0.61 on average) were 25% off, and 100% had the right sign. So rev-vdW-DF2 missed our pass mark (0.2 eV and 25%, with differences under 50% off and 85% right in sign). Trends between faces are barely tested. No measured case had a halogen, a precursor or a large ligand, or was on Mo or a compound.", "That check is of clean faces. Among spectators only two values were checked, water's binding among O on Ru and CO's barrier to burning among O on Rh (with 0.44 of a layer, against the measured 0.5), and the mean absolute error was 0.18 eV (20% of the mean size) in rev-vdW-DF2, 0.33 (37%) in r²SCAN+rVV10, 0.18 (21%) in optB88-vdW and 0.27 (30%) in RPBE. These are too few for a pass.", "A lower arrangement may exist. A fragment that is no step's reactant has seldom had such a start.", "Of 161 random states and tops on covered faces, a search twice as long from another seed found one lower by over 0.1 eV for 29 (18%), by 1.12 eV at most, and only a higher one for 25. It found one for 1 of the 2 that had none.", "In 14 random cases with no spin in the narrower cells, VASP's r²SCAN+rVV10 gave the saddles' heights over their two ends within 0.008 eV of this program's on average (1.0% of their mean size), and 0.04 eV at worst."], "search": "The learned potential PET-MAD relaxed 72 starts, and then 32 changes to the lowest. Another learned potential relaxed the lowest again. DFT relaxed 3 of the proposed structures.", "reaction": "NH3(g) → NH3*", "its_energy_eV": {"covered": {"rev-vdW-DF2": -1.16, "r²SCAN+rVV10": -1.36, "optB88-vdW": -1.18, "RPBE": -0.5, "range": "0.86 eV, 82% of their mean size (0.20 eV without RPBE)", "signs": "agree"}, "clean": {"rev-vdW-DF2": -1.14, "r²SCAN+rVV10": -1.26, "optB88-vdW": -1.13, "RPBE": -0.59}}, "rise_from_the_clean_face_eV": {"rev-vdW-DF2": -0.02, "r²SCAN+rVV10": -0.1, "optB88-vdW": -0.05, "RPBE": 0.09, "range": "0.19 eV, of values near zero (0.08 eV without RPBE)", "signs": "differ, but only by RPBE's"}, "in_rev-vdW-DF2": {"bonded": "N to 1 Rh", "bonded_on_the_clean_face": "N to 1 Rh", "bonds_to_the_slab_Å": {"N1–Rh(s)": [2.14]}, "own_bonds_Å": {"N1–H2": 1.02, "N1–H3": 1.02, "N1–H4": 1.02}, "bader_charge_e": 0.2, "bader_charges_e": {"N1": -0.98, "H2": 0.39, "H3": 0.39, "H4": 0.39}, "work_function_eV": {"the_layer_alone": 5.21, "with_it": 4.61}, "wavenumbers_cm-1": "127 174 177 354 637 638 1160 1565 1567 3327 3443 3445", "to_the_nearest_spectators_Å": ["N1–Cl(l) 3.19", "N1–Cl(l) 3.20", "N1–Cl(l) 3.20"], "structure_Å": "N1 0.00 0.00 2.19; H2 -0.82 -0.50 2.54; H3 -0.03 0.96 2.54; H4 0.85 -0.46 2.54; Rh(s) 0.01 -0.01 0.05; Cl(l) -2.75 1.59 1.88; Cl(l) 0.00 -3.18 1.88; Cl(l) 2.75 1.59 1.88"}, "run_times": ["a search for a fragment's layers with the learned potential PET-MAD (80 atoms): 1,320 s on 16 vCPUs (AMD EPYC).", "anneals by molecular dynamics, and relaxations with a learned potential, and not DFT (68 atoms): 90 s on one shared H100.", "relaxations with a learned potential, and not DFT, 2 runs (68 to 72 atoms): 1 to 2 s each on one shared H100.", "rev-vdW-DF2 relaxation of a slab in our DFT code, 7 runs (68 to 72 atoms): 31 to 168 s each on 16 vCPUs (AMD EPYC, Intel Xeon).", "rev-vdW-DF2 single point on a slab in our DFT code, with a search for lower electronic states, 3 runs (68 to 72 atoms): 21 to 312 s each on 16 vCPUs (AMD EPYC).", "a search for a fragment's poses with the learned potential PET-MAD (68 atoms): 59 s on 16 vCPUs (AMD EPYC).", "a search for a fragment's poses among spectators with the learned potential PET-MAD (72 atoms): 297 s on 16 vCPUs (Intel Xeon).", "r²SCAN+rVV10 single point on a slab in our DFT code, with a search for lower electronic states, 2 runs (68 to 72 atoms): 103 to 428 s each on 16 vCPUs (AMD EPYC, Intel Xeon).", "optB88-vdW single point on a slab in our DFT code, with a search for lower electronic states, 2 runs (68 to 72 atoms): 36 to 43 s each on 16 vCPUs (AMD EPYC).", "RPBE single point on a slab in our DFT code, with a search for lower electronic states, 2 runs (68 to 72 atoms): 30 to 126 s each on 16 vCPUs (AMD EPYC, Intel Xeon).", "rev-vdW-DF2 force constants of an adsorbate by finite differences in our DFT code (72 atoms): 326 s on 16 vCPUs (AMD EPYC)."]}